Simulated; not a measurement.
{"formula": "CuGaS2", "space_group": "I-42d", "property": "the gap in a hybrid that is tuned to an exact condition in this crystal", "method": {"name": "an optimally tuned hybrid, starting from the crystal as relaxed in r²SCAN", "program": "Our DFT code; Quantum ESPRESSO 7.5 and the patched development version 8.0dev_s227 for the tuning; Wannier90 4.0.3", "run_in": "an optimally tuned hybrid with spin–orbit coupling", "in_general": "It is a PBE-based variant of Wing et al.'s hybrid (arXiv:2012.03278). Exact exchange has a share 1/ε∞ at long range. At short range it is tuned until removing an electron from a valence Wannier function costs its level's depth. Elements beyond Ni bring spin–orbit coupling. On 16 simple solids' measured cells, ours missed measured gaps by 0.13 eV on average, 0.4 at worst, allowing for omitted zero-point motion. Quantum ESPRESSO gives the energies, Wannier90 the function, pydefect the images' term and our DFT code the bands. Our own scripts find the share and the function's level and spread, and take spin–orbit coupling and off-mesh edges from a simpler hybrid.", "caveats": ["With r²SCAN's permittivity in place of a hybrid's, this version's gaps lay 0.1 eV under the published method's on average in 16 solids, and 0.3 eV under at most."]}, "notes": ["The crystal as relaxed in r²SCAN was calculated, with no atom moved, in a hybrid based on PBE whose share of exact exchange changes smoothly with the distance between electrons, from one value to another, and is half-way at 1.3 Å. That distance, set by a range parameter of 0.2 per bohr, is held fixed. Quantum ESPRESSO and Wannier90 tuned the share, and our DFT code gave the bands.", "The share at short range was tuned on a Wannier function of the topmost isolated valence bands (5 per formula unit), the one whose mean level was highest in a first trial. Its centre is at Cu, and its spread is 3.73 Å²."], "structure": {"cell": {"a": 5.319, "c": 10.513}, "sites": [["Cu", "4a", 0, 0, 0], ["Ga", "4b", 0, 0, 0.5], ["S", "8d", 0.2501, 0.25, 0.125]], "relaxed_in": "r²SCAN", "starting_structure": "a measured one from the Crystallography Open Database"}, "values": {"band_gap_by_the_optimally_tuned_hybrid_in_eV": 2.34, "excess_of_the_least_direct_gap_over_the_band_gap_by_the_optimally_tuned_hybrid_in_eV": 0, "tuned_share_of_exact_exchange_at_short_range_in_%": 25, "spread_of_the_Wannier_function_that_it's_tuned_on_in_Å²": 3.73}, "notes_on_the_results": {"notes": ["At long range the share is 13.5%, the inverse of the electronic permittivity, which by perturbation theory in r²SCAN is 7.43, the mean of the principal values 7.41, 7.45 and 7.45.", "In exact theory, taking an electron out of the highest filled level costs just that level's depth. A solid's bands are too spread out to show whether a hybrid obeys this, so it is asked of the function. In a cell of 40 atoms, with 0.31 eV added for the hole's periodic images, taking the electron out cost within 0.01 eV of the depth at a share of 25%, and 0.16 eV less than the depth at a share of 29%. A straight line through those gives the tuned share, 25.0%. An error of a tenth in the images' term would move that by 0.7 points.", "Band gap in the tuned hybrid, with spin–orbit coupling: 2.34 eV, direct, at Γ. Without the coupling the band gap is the same."]}, "run_times": {"this_calculation": ["Our DFT code, r²SCAN DFPT permittivity and Born charges with their ground state (8 atoms, 147 k-points, 960-point k-mesh for the field's response in a reduced basis): 4.2 min on 16 vCPUs (Intel Xeon).", "pydefect, image-charge correction: 1 s on 4 vCPUs (AMD EPYC).", "Our DFT code, PBE-based global hybrid single point with band energies (8 atoms, 5×5×5 k-mesh, bands at 2 k-points): 68 s on 16 vCPUs (Intel Xeon).", "Our DFT code, range-separated hybrid single point (8 atoms, 5×5×5 k-mesh): 40 s on 16 vCPUs (AMD EPYC).", "Our DFT code, r²SCAN+SOC single point with band energies (8 atoms, 36 k-points, with a search for the band edges over many further k-points): 54 s on 16 vCPUs (Intel Xeon).", "Our DFT code, PBE-based global hybrid+SOC single point (8 atoms, 5×5×5 k-mesh): 2.6 min on 16 vCPUs (AMD EPYC)."]}}